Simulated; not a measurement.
{"formula": "BiSnF5", "space_group": "C2/c", "property": "infrared spectrum", "method": {"name": "r²SCAN, from the harmonic vibrations at Γ and the Born charges", "program": "dft", "known_error": "In our tests of r²SCAN on 200 measured infrared and Raman lines of 41 crystals, half of the frequencies were within 1.6% and nine in ten within 7%, soft ones worst, but no intensity was compared with a measurement."}, "notes": ["By symmetry, the optical modes are 8Ag + 10Bg, seen in Raman spectra alone; and 10Au + 11Bu, seen in infrared spectra alone.", "Only a few kinds of bond are examined in naming a mode's motion, so it may also stretch others.", "The lines are at their harmonic, transverse frequencies, and a negative one is imaginary. Stability away from Γ wasn't calculated. Intensities are areas, averaged over directions and for a mole of the formula as it's written. A relative one has the largest as 100, and is null where symmetry forbids the line. Brackets give the direction of the field that is absorbed. Only the main shares of the kinetic energy are given.", "The values leave out spin–orbit coupling.", "The remaining notes are on the crystal's structure and ground state.", "Without spin–orbit coupling, the gap in r²SCAN of a compound of Pb, Bi or Po can be far wider than the real one, as it is in PbTe and Bi₂Te₃.", "With spin–orbit coupling a gap in r²SCAN is usually too narrow, so it needn't be nearer the real one than the gap without."], "caution": "Some of these results are doubtful; see the notes after them.", "values": {"infrared_active_lines": 21, "strongest_line_cm-1": null, "as_calculated_for_the_unstable_structure": {"strongest_line_cm-1": 123, "its_intensity_km_per_mol": 788, "total_intensity_km_per_mol": 3594, "highest_polar_longitudinal_frequency_cm-1": 482, "lines": [{"frequency_cm-1": -85, "symmetry": "Bu (⊥ b)", "relative_intensity": 10, "raman_active": false, "kinetic_energy": "F 83%"}, {"frequency_cm-1": -24, "symmetry": "Bg", "relative_intensity": null, "raman_active": true, "kinetic_energy": "F 95%"}, {"frequency_cm-1": 12, "symmetry": "Bu (⊥ b)", "relative_intensity": 2, "raman_active": false, "kinetic_energy": "F 52%, Sn 25%, Bi 24%"}, {"frequency_cm-1": 33, "symmetry": "Bu (⊥ b)", "relative_intensity": 0, "raman_active": false, "kinetic_energy": "F 58%, Bi 27%"}, {"frequency_cm-1": 45, "symmetry": "Au (∥ b)", "relative_intensity": 0, "raman_active": false, "kinetic_energy": "Bi 52%, F 48%"}, {"frequency_cm-1": 66, "symmetry": "Au (∥ b)", "relative_intensity": 0, "raman_active": false, "kinetic_energy": "F 94%"}, {"frequency_cm-1": 70, "symmetry": "Bg", "relative_intensity": null, "raman_active": true, "kinetic_energy": "Sn 57%, F 43%"}, {"frequency_cm-1": 76, "symmetry": "Bu (⊥ b)", "relative_intensity": 3, "raman_active": false, "kinetic_energy": "F 55%, Bi 33%"}, {"frequency_cm-1": 80, "symmetry": "Bg", "relative_intensity": null, "raman_active": true, "kinetic_energy": "Sn 62%, F 38%"}, {"frequency_cm-1": 81, "symmetry": "Ag", "relative_intensity": null, "raman_active": true, "kinetic_energy": "F 89%"}, {"frequency_cm-1": 93, "symmetry": "Au (∥ b)", "relative_intensity": 2, "raman_active": false, "kinetic_energy": "F 47%, Bi 42%"}, {"frequency_cm-1": 97, "symmetry": "Ag", "relative_intensity": null, "raman_active": true, "kinetic_energy": "F 51%, Sn 49%"}, {"frequency_cm-1": 101, "symmetry": "Bu (⊥ b)", "relative_intensity": 9, "raman_active": false, "kinetic_energy": "F 89%"}, {"frequency_cm-1": 106, "symmetry": "Bg", "relative_intensity": null, "raman_active": true, "kinetic_energy": "F 84%, Sn 16%"}, {"frequency_cm-1": 123, "symmetry": "Bu (⊥ b)", "relative_intensity": 100, "raman_active": false, "kinetic_energy": "F 64%, Sn 28%", "motion": "stretches Sn–F"}, {"frequency_cm-1": 134, "symmetry": "Au (∥ b)", "relative_intensity": 4, "raman_active": false, "kinetic_energy": "Bi 43%, F 39%, Sn 18%"}, {"frequency_cm-1": 141, "symmetry": "Bg", "relative_intensity": null, "raman_active": true, "kinetic_energy": "F 92%"}, {"frequency_cm-1": 145, "symmetry": "Bu (⊥ b)", "relative_intensity": 13, "raman_active": false, "kinetic_energy": "F 68%, Bi 20%"}, {"frequency_cm-1": 154, "symmetry": "Bu (⊥ b)", "relative_intensity": 91, "raman_active": false, "kinetic_energy": "F 71%, Bi 25%", "motion": "stretches Bi–F"}, {"frequency_cm-1": 156, "symmetry": "Au (∥ b)", "relative_intensity": 2, "raman_active": false, "kinetic_energy": "F 90%"}, {"frequency_cm-1": 158, "symmetry": "Ag", "relative_intensity": null, "raman_active": true, "kinetic_energy": "F 96%"}, {"frequency_cm-1": 179, "symmetry": "Ag", "relative_intensity": null, "raman_active": true, "kinetic_energy": "F 82%, Sn 18%"}, {"frequency_cm-1": 181, "symmetry": "Au (∥ b)", "relative_intensity": 0, "raman_active": false, "kinetic_energy": "F 60%, Sn 23%, Bi 17%"}, {"frequency_cm-1": 188, "symmetry": "Bu (⊥ b)", "relative_intensity": 30, "raman_active": false, "kinetic_energy": "F 65%, Bi 30%", "motion": "stretches Bi–F"}, {"frequency_cm-1": 189, "symmetry": "Bg", "relative_intensity": null, "raman_active": true, "kinetic_energy": "F 72%, Sn 28%"}, {"frequency_cm-1": 196, "symmetry": "Au (∥ b)", "relative_intensity": 24, "raman_active": false, "kinetic_energy": "F 61%, Bi 38%"}, {"frequency_cm-1": 198, "symmetry": "Ag", "relative_intensity": null, "raman_active": true, "kinetic_energy": "F 88%"}, {"frequency_cm-1": 209, "symmetry": "Au (∥ b)", "relative_intensity": 0, "raman_active": false, "kinetic_energy": "F 60%, Bi 34%"}, {"frequency_cm-1": 224, "symmetry": "Ag", "relative_intensity": null, "raman_active": true, "kinetic_energy": "F 99%"}, {"frequency_cm-1": 233, "symmetry": "Bg", "relative_intensity": null, "raman_active": true, "kinetic_energy": "F 82%, Sn 18%"}, {"frequency_cm-1": 237, "symmetry": "Bu (⊥ b)", "relative_intensity": 27, "raman_active": false, "kinetic_energy": "F 65%, Bi 18%, Sn 17%", "motion": "stretches Bi–F"}, {"frequency_cm-1": 276, "symmetry": "Bu (⊥ b)", "relative_intensity": 54, "raman_active": false, "kinetic_energy": "F 86%", "motion": "stretches Sn–F"}, {"frequency_cm-1": 276, "symmetry": "Au (∥ b)", "relative_intensity": 41, "raman_active": false, "kinetic_energy": "F 90%", "motion": "stretches Sn–F and Bi–F"}, {"frequency_cm-1": 347, "symmetry": "Bg", "relative_intensity": null, "raman_active": true, "kinetic_energy": "F 99%", "motion": "stretches Bi–F and Sn–F"}, {"frequency_cm-1": 371, "symmetry": "Ag", "relative_intensity": null, "raman_active": true, "kinetic_energy": "F 98%", "motion": "stretches Bi–F and Sn–F"}, {"frequency_cm-1": 383, "symmetry": "Bg", "relative_intensity": null, "raman_active": true, "kinetic_energy": "F 96%", "motion": "stretches Bi–F"}, {"frequency_cm-1": 399, "symmetry": "Au (∥ b)", "relative_intensity": 40, "raman_active": false, "kinetic_energy": "F 89%", "motion": "stretches Sn–F and Bi–F"}, {"frequency_cm-1": 469, "symmetry": "Ag", "relative_intensity": null, "raman_active": true, "kinetic_energy": "F 96%", "motion": "stretches Sn–F and Bi–F"}, {"frequency_cm-1": 503, "symmetry": "Bg", "relative_intensity": null, "raman_active": true, "kinetic_energy": "F 98%", "motion": "stretches Bi–F"}]}}, "structure": {"cell": {"a": 9.002, "b": 7.538, "c": 8.737, "beta": 109.06}, "sites": [["Bi", "4a", 0, 0, 0], ["Sn", "4e", 0, 0.4839, 0.25], ["F", "4e", 0, 0.9211, 0.25], ["F", "8f", 0.0535, 0.2822, 0.108], ["F", "8f", 0.256, 0.07, 0.5847]], "relaxed_in": "r²SCAN", "starting_structure": "a calculated one from the Alexandria database"}, "ground_state": {"method": "r²SCAN", "program": "dft", "energy_above_hull_meV_per_atom": 93, "magnetic_order": "none"}, "notes_on_the_results": {"notes": ["The second strongest line, at 154 cm⁻¹, is 91% as strong as the strongest, so a small error could make them change places. No line or strength counts as a value, since the structure is unstable.", "The Born charges, as means over directions and each element's atoms, are 4.57 for Bi, 2.94 for Sn and −1.50 for F. A line's dipole needn't follow from the mean Born charges, since their principal values run from 2.22 to 3.93 for Sn and from −3.57 to −0.40 for F.", "An imaginary frequency means that in r²SCAN the crystal would distort along that vibration. Moving the atoms along the vibration at 85i cm⁻¹ would lower the space group to Cc."]}, "run_times": {"this_property": ["r²SCAN DFPT Γ-point phonons, permittivity and Born charges with their ground state (14 atoms, 36 k-points, further k-points of its own for the field's response): 38 s on 16 vCPUs (AMD EPYC)."]}}